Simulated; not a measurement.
{"formula": "NaScAs2O7", "space_group": "C2", "property": "piezoelectric response", "method": {"name": "r²SCAN, from the Berry phases and stresses of strained cells, the Born charges and the vibrations at Γ, at 0 K", "program": "dft", "known_error": "In our tests of r²SCAN on three crystals like wurtzite, d₃₃ was 2 to 20% from the measured one, and a soft crystal's coefficients, or those whose electrons' and atoms' parts largely cancel, can be much further off."}, "notes": ["The coefficients are the independent ones of one domain, in Voigt's notation, with x along a and y in the plane of a and b. e is for a held strain, and d for a free crystal. Both change sign in the inverted crystal.", "The remaining notes are on the crystal's structure and ground state.", "The gap in r²SCAN is typically 20 to 30% too narrow, by our tests."], "caution": "Some of these results are doubtful; see the notes after them.", "structure": {"cell": {"a": 6.959, "b": 8.74, "c": 4.828, "beta": 101.97}, "sites": [["Na", "2a", 0, 0, 0], ["Sc", "2a", 0, 0.3851, 0], ["As", "4c", 0.2143, 0.7162, 0.414], ["O", "2b", 0, 0.7925, 0.5], ["O", "4c", 0.123, 0.2051, 0.2807], ["O", "4c", 0.1685, 0.5476, 0.2535], ["O", "4c", 0.2384, 0.3531, 0.8039]], "relaxed_in": "r²SCAN", "starting_structure": "a calculated one from the Materials Project"}, "values": {"largest_longitudinal_e_C_per_m2": null, "largest_longitudinal_d_pC_per_N": null, "largest_shear_d_pC_per_N": null, "size_of_hydrostatic_d_pC_per_N": null, "largest_longitudinal_g_mV_m_per_N": null, "largest_thickness_coupling_k2_percent": null, "largest_shear_thickness_coupling_k2_percent": null, "largest_clamped_film_e31f_C_per_m2": null, "largest_harvesting_figure_GPa": null, "e_C_per_m2": null, "d_pC_per_N": null}, "ground_state": {"method": "r²SCAN", "program": "dft", "energy_above_hull_meV_per_atom": 0, "magnetic_order": "none"}, "notes_on_the_results": {"notes": ["The numbers that follow are only as calculated, and are too unsure to count as results. A small error in the forces would change the coefficients e by more than a quarter, mostly through the vibration at 26 cm⁻¹. That vibration's kinetic energy is 80% Na and 16% O.", "Piezoelectric stress coefficients, with x along a and y in the plane of a and b: e₁₄ = −2.75, e₁₆ = −1.47, e₂₁ = 0.00, e₂₂ = −0.13, e₂₃ = 0.04, e₂₅ = −0.19, e₃₄ = 2.83 and e₃₆ = 1.20 C/m². Strain coefficients, for a free crystal, as calculated but too unsure to count: d₁₄ = −378, d₁₆ = −145, d₂₁ = −0.4, d₂₂ = −1.1, d₂₃ = 1.3, d₂₅ = −3.0, d₃₄ = 379 and d₃₆ = 136 pC/N.", "Elastic constants, with the atoms free and no field: C₁₁ = 162, C₁₂ = 59.5, C₁₃ = 72.0, C₂₂ = 145, C₂₃ = 89.6, C₃₃ = 165, C₄₄ = 9.8, C₅₅ = 64.3, C₆₆ = 27.4, C₁₅ = −14.2, C₂₅ = 20.8, C₃₅ = 13.8 and C₄₆ = −6.6 GPa.", "The longitudinal e is largest in size along (x, y, z) = (−0.16, 0.57, 0.81), at +2.30 C/m². Of that, 0.00 comes from the electrons with the atoms held, and +2.30 from the atoms' shifts, which follow the vibration at 26 cm⁻¹ (80% Na and 16% O, by kinetic energy).", "The coupling k² of a plate's longitudinal thickness vibration is too unsure to count as a result, since a strain or a vibration is so soft that a small error in its stiffness would change it by more than a quarter. A shear thickness vibration's k² is too unsure to count as a result, since a small error in the forces would change it by more than a quarter.", "A clamped film's transverse coefficient e₃₁,f is too unsure to count as a result, since a small error in the forces would change it by more than a quarter.", "The strain coefficients d are too unsure to count one by one, since together they would change by more than a quarter with C₁₁, C₂₂, … C₆₆ each 1 GPa stiffer and the vibrations stiffer by their likely error. Most of that change comes from the vibrations, the lowest of which is at 26 cm⁻¹. So stiffened, the largest longitudinal d would be 12.4 pC/N, a plate's largest voltage coefficient g would be 85.8 mV m/N and the largest shear coefficient would be 44.0 pC/N. The hydrostatic coefficient, which is the polarisation that an equal pressure on all sides gives, is less sensitive, and is 0.2 pC/N in size. For a field along the polar axis, in whichever sense gives the larger result, the least of the three principal strain coefficients is −1.3 pC/N.", "Those oversensitive figures came out as follows: the longitudinal k² 19.2%, the shear k² 81.7%, e₃₁,f 6.90 C/m², e₃₁,f²/ε 122.7 GPa, the largest longitudinal d 156.7 pC/N, a plate's largest g 309.6 mV m/N and the largest shear coefficient 545.6 pC/N.", "The lowest vibration at Γ, at 26 cm⁻¹, is too near zero to tell whether the crystal would distort."]}, "run_times": {"this_property": ["r²SCAN DFPT Γ-point phonons, permittivity and Born charges with their ground state (11 atoms, 75 k-points, further k-points of its own for the field's response): 15 s on 16 vCPUs (AMD EPYC).", "r²SCAN single point with Berry-phase polarisation, 9 runs (11 atoms, 5×5×5 k-mesh): 13 to 20 s each on 4 vCPUs (AMD EPYC), summing to 2.4 min.", "Together these used 14 vCPU-minutes."]}}